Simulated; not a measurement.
{"formula": "TlIn2TiI6", "space_group": "P1", "property": "refractive index and optical absorption", "method": {"name": "r²SCAN+U+rVV10 by independent particles, moved to HSE06's gap, without excitons, local fields, phonons or spin–orbit coupling", "program": "dft", "known_error": "We have no test on magnets, and in our tests on 54 other crystals with direct gaps over 1.2 eV, it missed the refractive index measured below the gap by 3% on average."}, "notes": ["In a magnet one shift for all transitions is crude, and those within an ion's own shell, which colour many such crystals, are missing. If p, d or f levels of Tl and I form a band edge, spin–orbit coupling mixes them, which can brighten a weak or forbidden transition, though not one that parity forbids.", "Spin–orbit coupling, which is left out, narrows the band gap by an estimated 0.05 eV, and may move the onsets by as much.", "HSE06 can hold up moments and open a false gap in a compound that is really a metal, as many with one d electron or a mixed valence are.", "The onsets share the error of HSE06's gap. In our tests on 44 magnetic insulators of 3d metals, HSE06 missed the measured gap, mostly an edge of absorption, by 0.7 eV on average, and was usually too wide.", "Coordinates of k are in the reciprocal axes of the conventional cell.", "The remaining notes are on the crystal's structure and ground state.", "In our tests on five chlorides and bromides, the gap in r²SCAN with a U was up to 1.5 eV too narrow.", "r²SCAN+U+rVV10 can choose the wrong magnetic order, or give one to a crystal that really has none.", "A U can give moments to a compound with one d electron that really has none, as it does the metal SrVO₃, and VO₂, whose ions really pair.", "With a U, an order of the d orbitals can distort a crystal far more than it really does."], "caution": "The crystal's structure or ground state is in some doubt; see the notes after the results.", "structure": {"cell": {"a": 8.25, "b": 8.256, "c": 8.295, "alpha": 61.27, "beta": 61.59, "gamma": 61.34}, "sites": [["Tl", "1a", 0, 0, 0], ["In", "1a", 0.2789, 0.2773, 0.2752], ["In", "1a", 0.8009, 0.7964, 0.8011], ["Ti", "1a", 0.4893, 0.4897, 0.4919], ["I", "1a", 0.1427, 0.6834, 0.3903], ["I", "1a", 0.2714, 0.6137, 0.8232], ["I", "1a", 0.3871, 0.1438, 0.6858], ["I", "1a", 0.6156, 0.8175, 0.2764], ["I", "1a", 0.6831, 0.3855, 0.1463], ["I", "1a", 0.8217, 0.2706, 0.6149]], "relaxed_in": "r²SCAN+U+rVV10 (U = 1.4 eV on Ti)", "starting_structure": "a calculated one from the Alexandria database"}, "values": {"refractive_index_at_long_wavelengths": 2.38, "electronic_permittivity": 5.67, "refractive_index_at_589_nm": 2.61, "refractive_index_at_589_nm_by_polarisation": {"at 54° from c": 2.53, "at 23° from b": 2.6, "at 43° from a": 2.73}, "birefringence_at_long_wavelengths": 0.166, "birefringence_at_589_nm": 0.201, "abbe_number": null, "onset_of_direct_absorption_at_1_per_μm_eV": 1.89, "onset_above_band_gap_eV": 0.07, "onset_of_direct_absorption_at_10_per_μm_eV": 2.78, "direct_absorption_at_589_nm_per_μm": 8.3, "efficiency_of_an_ideal_solar_cell_0.5_μm_thick_by_direct_absorption_percent": 23.8}, "ground_state": {"method": "r²SCAN+U+rVV10", "program": "dft", "energy_above_hull_meV_per_atom": 79, "magnetic_order": "ferromagnetic", "kind_of_order_is_decided_in_this_method": false}, "notes_on_the_results": {"notes": ["Every transition is moved up by 0.66 eV, which makes the least direct gap 1.89 eV, as in HSE06. The band gap in HSE06 is 1.82 eV, and without phonons nothing is absorbed between the two.", "The transition across r²SCAN+U+rVV10's least direct gap, at a point near k = (0.13, 0.25, 0.48), is weak: its Kane energy 2|p|²/m is 0.26 eV, as a mean over polarisations. The first transition at that point whose mean Kane energy is 1 eV or more lies 2.21 eV higher.", "The polarisations' onsets lie close together: their spread, from where one reaches 1 per μm to where all do, is 0.07 eV.", "Up to 9 eV, the mean ε₂, smoothed by 0.1 eV, has peaks of 1.9 at 2.1 eV, 2.7 at 2.9 eV and 8.4 at 5.3 eV.", "Light of 589 nm lies above the direct gap, so the index there is the real part of a complex one, which we haven't tested and which can change fast with the wavelength. The mean index doesn't rise from 656 nm to 486, where it is 2.92 and 2.59, so it has no Abbe number.", "Sunlight (AM1.5G) offers 19.0 mA/cm² above the band gap of 1.82 eV, of which a film 500 nm thick on a mirror, with no reflection at its front, absorbs 17.0 by direct transitions. With only the radiative loss of a perfect absorber with that gap, a film's efficiency would be 23.8%.", "The remaining notes are on the crystal's structure and ground state.", "The crystal's structure is within 0.1 Å of space group R3.", "The crystal's relaxation began in space group R3 with 10 atoms in the primitive cell, and didn't keep that symmetry.", "The magnetic order is undecided, since the lowest states are too close to rank with confidence. The spins lie 8.2 Å or more apart and hardly couple, so they would be paramagnetic at all but the lowest temperatures."]}, "run_times": {"this_property": ["HSE06 single point with band energies (10 atoms, 3×3×3 k-mesh, bands at 10 k-points, spin-polarised): 4.5 min on 16 vCPUs (Intel Xeon).", "r²SCAN+U+rVV10 single point with independent-particle optics (10 atoms, 144 k-points, 36-point k-mesh for the optics, 151 bands, k·p interpolation between the k-points, spin-polarised): 3.1 min on 16 vCPUs (Intel Xeon).", "r²SCAN+U+rVV10 single point with independent-particle optics (10 atoms, 144 k-points, 1 k-point for the optics, 24 empty bands, spin-polarised): 6.5 min on 16 vCPUs (Intel Xeon).", "Together these used 3.8 vCPU-hours."]}}